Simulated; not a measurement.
{"series": "Al in place of the oxide's cation, in a stack of amorphous SiO₂ between TiN(001) electrodes with 1.7 more O per nm², by its depth", "what_changes": "its depth", "about": "These values are gathered from the members' own records, and the series may have further members that aren't given here. A pair of members is compared in the methods that have both. The methods disagree on it if two put it in opposite orders, each by more than any stated margin, and it's otherwise too close to tell if one is within that margin. Signs are counted likewise. A percentage is null where the mean size is within the margin. Agreement between methods doesn't show that they're right.", "quantities": [{"quantity": "the formation energy at the electrode's Fermi level, with atoms from their elements, in eV", "methods_and_checks": ["Plane-wave PAW DFT, with waves that fade out about a cutoff of 510 eV and end at 561, a shifted 2×2×1 k-mesh and 0.2 eV of Gaussian smearing, extrapolated to none. The meta-GGA r²SCAN relaxed all the atoms, and so did the screened hybrid HSE06 for a defect that was put over 3.5 Å into the oxide. The other values, with the meta-GGA LAK's and the GGA PBEsol's, are single points on r²SCAN's structures. Each functional's last run had a search for lower electronic states, and a free spin unless a note says otherwise. A hybrid gives the oxide the widest gap of these, and is the least suited to the metal. Against 10 measured barriers for electrons, in stacks with stoichiometric interfaces, HSE06 was 1.34 eV off on average (42% of their size), mostly too low. That failed our check, as it did no better between like cases than predicting no change. Against 8 measured barriers for electrons, in stacks with oxidised interfaces, HSE06 was 0.80 eV off on average (25% of their size), mostly too low. That failed our check, as it did no better between like cases than predicting no change. A defect's shift of the barrier had the measured sign in 9 of 9 cases in HSE06, as a median over sites, though 7 of those medians were under 0.1 eV. No formation energy or size of a shift was checked. The members also differ in their sites' own bonding. The cell is neutral, so any charge on the defect comes from the electrodes, whose Fermi level sets it. Every value is for this cell's 8.6 × 10¹³ defects per cm², with no correction to a lone defect. Inside the oxide that density favours smaller charges, lowers a positive defect's levels and raises a negative one's. No value has vibrations or temperature."], "members": [{"member": "2.1 Å from the electrode's outer plane at interface 1, where Si259 had three O and one N", "HSE06": -1.43, "LAK": -1.66, "r²SCAN": -1.48, "PBEsol": -1.1}, {"member": "10.4 Å from the electrode's outer plane at interface 2, in the amorphous SiO₂, where Si178 had four O", "note": "Its charge state is −1 in HSE06, LAK and r²SCAN. By a continuum model that is good to about a factor of two, with a charge of −1 its periodic copies raise the formation energy by roughly 0.3 eV, against a lone defect's between the same electrodes.", "HSE06": 0.25, "LAK": -0.04, "r²SCAN": 0.19}], "agreement": {"margin": 0.05, "all methods": {"on_each_member's_sign": {"agree": 1, "disagree": 0, "too_close_to_tell": 1}, "on_each_pair's_order": {"agree": 1, "disagree": 0}}, "LAK against HSE06": {"on_each_member's_sign": {"agree": 1, "disagree": 0, "too_close_to_tell": 1}, "on_each_pair's_order": {"agree": 1, "disagree": 0}, "mean_difference": -0.26, "mean_absolute_difference_as_percent_of_the_mean_size": 31.0, "mean_absolute_difference_in_changes_between_members_as_percent_of_their_mean_size": 3.6}, "r²SCAN against HSE06": {"on_each_member's_sign": {"agree": 2, "disagree": 0}, "on_each_pair's_order": {"agree": 1, "disagree": 0}, "mean_difference": -0.055, "mean_absolute_difference_as_percent_of_the_mean_size": 6.5, "mean_absolute_difference_in_changes_between_members_as_percent_of_their_mean_size": 0.6}}}]}